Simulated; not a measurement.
{"formula": "CaCO3", "space_group": "P-1", "property": "spin–orbit splittings at the band edges", "method": {"name": "r²SCAN with spin–orbit coupling", "program": "dft", "known_error": "In our tests on 11 semiconductors with no atom heavier than tellurium, r²SCAN's split-off energies were typically 5% under the measured ones (in Carrier and Wei, arXiv:cond-mat/0403409), while its gaps are usually too narrow, and its spin splittings have had only one test against measurement (Sakano et al., arXiv:1205.3005)."}, "notes": ["The bands, and so the gap, were made self-consistent with spin–orbit coupling, with no atom moved.", "The crystal has an inversion, which with time reversal keeps every level twofold, so no band's spins are split.", "Coordinates of k are in the reciprocal axes of the conventional cell.", "The remaining notes are on the crystal's structure and ground state.", "The gap in r²SCAN is typically 20 to 30% too narrow, by our tests."], "values": {"r²SCAN_gap_without_the_coupling_eV": 5.75, "r²SCAN_gap_with_the_coupling_eV": 5.75, "valence_top_at": "Γ", "conduction_bottom_at": "near k = (0.12, 0.25, 0.33)", "valence_spin_splitting_meV": 0, "valence_spin_splitting_coefficient_α_eV_Å": 0, "conduction_spin_splitting_meV": 0, "conduction_spin_splitting_coefficient_α_eV_Å": 0}, "structure": {"cell": {"a": 6.211, "b": 6.416, "c": 6.429, "alpha": 94.12, "beta": 105.74, "gamma": 106.44}, "sites": [["Ca", "2i", 0.0409, 0.2642, 0.3273], ["Ca", "2i", 0.4521, 0.8081, 0.222], ["C", "2i", 0.0105, 0.2408, 0.7767], ["C", "2i", 0.4795, 0.2691, 0.2649], ["O", "2i", 0.0431, 0.7717, 0.0467], ["O", "2i", 0.0837, 0.6494, 0.3629], ["O", "2i", 0.1422, 0.1372, 0.7227], ["O", "2i", 0.3802, 0.1372, 0.3802], ["O", "2i", 0.389, 0.7958, 0.8329], ["O", "2i", 0.438, 0.45, 0.2477]], "relaxed_in": "r²SCAN", "starting_structure": "a calculated one from the Materials Project"}, "ground_state": {"method": "r²SCAN", "program": "dft", "energy_above_hull_meV_per_atom": 0, "magnetic_order": "none"}, "notes_on_the_results": {"notes": ["Without the coupling, neither edge is a threefold level that lies clear of the other bands, so no split-off energy is given."]}, "run_times": {"this_property": ["r²SCAN+SOC single point with band energies (20 atoms, 48 k-points, with a search for the band edges over many further k-points): 26 s on 16 vCPUs (AMD EPYC)."]}}